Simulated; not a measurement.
{"formula": "Mg2HgCdSe4", "space_group": "I-42m", "property": "point defect", "of": {"defect": "Li on Mg's site"}, "method": {"name": "r²SCAN+rVV10 supercell at one k-point, searched from several starting structures in PBEsol, corrected for its size, and set against HSE06's band edges", "program": "VASP 6.6.1, with our DFT code for the band edges and the permittivity, and pydefect 0.10.1 for the correction", "known_error": "Twenty-four acceptors' levels were 0.26 eV from measured ones on average, and mostly too deep, and localised holes were up to 0.8 eV too deep; formation energies were 0.5 eV off for Schottky and Frenkel pairs, nearly all in halides, and a like calculation of neutral oxygen vacancies was 0.8 eV off."}, "notes": ["Charges from +1 to −1 were calculated, in a supercell of 48 atoms whose images lie 11.3 Å apart. There, at one mean-value k-point, away from Γ, VASP relaxed ten defect structures with PBEsol, and then, with r²SCAN+rVV10, the best at each charge that the defect held. A relaxation stops, often at its first step in the second functional, once it is predicted to gain under 4 meV more in the first or 8 meV in the second, and that gain is counted. One that runs out of steps may have up to 50 meV left. The size correction (after Kumagai and Oba) uses a static permittivity of 9.5 to 10.3 by axis.", "The remaining notes are on the crystal's structure and ground state.", "The gap in r²SCAN+rVV10 is typically 20 to 30% too narrow, by our tests.", "With spin–orbit coupling a gap in r²SCAN+rVV10 is usually too narrow, so it needn't be nearer the real one than the gap without."], "caution": "Some of these results are doubtful; see the notes after them.", "structure": {"cell": {"a": 6.047, "c": 11.946}, "sites": [["Mg", "4d", 0, 0.5, 0.25], ["Hg", "2a", 0, 0, 0], ["Cd", "2b", 0, 0, 0.5], ["Se", "8i", 0.2481, 0.2481, 0.3686]], "relaxed_in": "r²SCAN+rVV10", "starting_structure": "a calculated one from the Alexandria database"}, "values": {"host_band_gap_eV": 1.98, "stable_charges": [1, 0, -1], "transition_levels": [{"charges": "+1/0", "above_valence_band_eV": null, "below_conduction_band_eV": null}, {"charges": "0/-1", "above_valence_band_eV": 0.38, "below_conduction_band_eV": 1.6}], "formation_energy_with_fermi_level_at_valence_band_top_eV": {"+1": 0.88, "0": 1.0, "-1": 1.38}, "formation_energy_with_fermi_level_in_mid_gap_eV": 0.39, "growth_for_these_energies": {"favours_the_defect": "most", "chemical_potentials_from_elements_at_0_K_eV": {"Li": -2.1, "Mg": -2.88}, "in_equilibrium_with": ["the phases into which the crystal would decompose, in its place", "solid MgSe from the Materials Project", "solid Li₂Se from the Materials Project", "solid MgSe₂ from the Materials Project"]}, "unpaired_electrons": {"+1": 0, "0": 1, "-1": 0}}, "ground_state": {"method": "r²SCAN+rVV10", "program": "our DFT code", "energy_above_hull_meV_per_atom": 26, "magnetic_order": "none"}, "notes_on_the_results": {"notes": ["Aligned by the mean electrostatic potential, HSE06's valence-band top lies 0.29 eV below r²SCAN+rVV10's, and its conduction-band bottom 0.20 eV above r²SCAN+rVV10's, whose gap is 1.49 eV with the supercell's settings. These values leave out spin–orbit coupling, which narrows the ground state's gap by 0.11 eV. Unless it is said below, a deep level stays put while those edges move, so its depth changes by that edge's shift.", "The level (+1/0) isn't settled, since if the localised hole comes out too deep, it comes out too near the valence band. The crossing (+1/−1) doesn't depend on that, and lies 0.25 eV above the valence-band top. At the level (0/−1) the hole is localised on a single Se (one with 1 Cd, 1 Hg, 1 Li and 1 Mg neighbours), though it is at the point of spreading. Its energy is taken from the orbital that it empties, in the distorted cell with that orbital filled, since r²SCAN would spread it out, and moves with the valence-band top from r²SCAN to HSE06. In our tests holes that spread this far over their neighbours came out 0.2 to 0.3 eV too deep in a cell of the usual size.", "At a charge of −1, it has 4 Se at 2.49 to 2.51 Å, where Mg had 4 Se at 2.56 Å. At a charge of +1, it has 4 Se at 2.38 to 2.53 Å, where Mg had 4 Se at 2.56 Å, and lies 0.5 Å off the site, and 2 Se atoms have moved 0.9 Å off their sites, and two Se have formed a bond of 2.42 Å. At a charge of 0 the defect has the localised hole. 40% of its orbital is on one Se, with 10% on another Se nearby. The first Se's bond to Li, of 2.50 Å, lengthens by 0.32 Å, its bond to Mg, of 2.53 Å, lengthens by 0.11 Å, its bond to Hg, of 2.62 Å, lengthens by 0.04 Å, and its bond to Cd, of 2.62 Å, lengthens by 0.07 Å. The Se moves 0.25 Å relative to those neighbours.", "These energies put the crystal 26 meV per atom above its competing phases of other formulas, which is within the functional's error, so it is taken as level with them, which narrows the chemical potentials' range or fixes them.", "The following capture's numbers are only for information, and aren't settled, since the carrier is loosely trapped, and in GaN such a one's emission came out 0.8 eV too low. At a charge of 0 the defect can capture an electron from the conduction-band bottom, which frees 1.60 eV. The atoms then move, by 3.9 amu^½ Å in mass-weighted distance, and give 0.42 eV to phonons, so the emission peaks at 1.18 eV. Of that relaxation, 0.12 eV is the correction for the cell's size, mostly for the ions' polarisation beyond it. The motion and its forces are only those within the cell. By the forces that set off that motion, the phonons' mean energy is 28 meV, and so the Huang–Rhys factor is 15. That makes the band 0.25 eV wide at half its height in the cold, and 0.36 eV at 300 K. The two states' parabolas cross 0.84 eV up, which is the classical barrier to capture without light. Any error in HSE06's gap passes into these energies.", "These numbers aren't settled, and are only for information. Counted from the valence-band top, the runs put the level (+1/0) at 0.12 eV.", "With the Fermi level less than 0.60 eV below the conduction-band bottom its energy is below zero, so it would form until it had pushed the Fermi level back.", "The charge 0 is stable by only 0.13 eV, which is within this method's error, so it may not be stable at all. This Li has no valence electron left to give once the defect's charge is −1, so at +1 the further holes are on the host's atoms. Only the nearest neighbours are listed, so longer bonds may be left out."]}, "run_times": {"this_property": ["Our DFT code, r²SCAN single point, 2 runs (8 atoms): 9 s (75 k-points) and 14 s (200 k-points) on 4 vCPUs (AMD EPYC).", "Our DFT code, r²SCAN single point with band energies, 2 runs (8 atoms, 75 k-points): 8 s (bands at 3 k-points) and 26 s (bands at 49 k-points) on 4 vCPUs (AMD EPYC).", "Our DFT code, HSE06 single point with band energies (8 atoms, 75 k-points, bands at 1 k-point): 48 s on 16 vCPUs (AMD EPYC).", "Our DFT code, r²SCAN single point with band energies (8 atoms, 5×5×5 k-mesh, bands at 4 k-points): 7 s on 4 vCPUs (Intel Xeon 6975P-C).", "Our DFT code, r²SCAN DFPT Γ-point phonons, permittivity and Born charges with their ground state (8 atoms, 75 k-points, 7×7×7 k-mesh for the density and further k-points of its own for the field's response): 2.9 min on 4 vCPUs (Intel Xeon Platinum 8488C).", "pydefect, finite-size charge corrections, 12 runs: 2 to 3 s each on 4 vCPUs (AMD EPYC), summing to 27 s.", "Its runs, timed or not, include those on the perfect crystal, and any on an element, but not those behind its hull of competing phases."]}}